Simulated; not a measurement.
{"formula": "ZnCoF4", "space_group": "P2_1/c", "property": "refractive index and optical absorption", "method": {"name": "r²SCAN+U by independent particles, moved to HSE06's gap, without excitons, local fields, phonons or spin–orbit coupling", "program": "dft", "known_error": "We have no test on magnets, and in our tests on 54 other crystals with direct gaps over 1.2 eV, it missed the refractive index measured below the gap by 3% on average."}, "notes": ["In a magnet one shift for all transitions is crude, and those within an ion's own shell, which colour many such crystals, are missing.", "The onsets share the error of HSE06's gap. In our tests on 44 magnetic insulators of 3d metals, HSE06 missed the measured gap, mostly an edge of absorption, by 0.7 eV on average, and was usually too wide.", "The remaining notes are on the crystal's structure and ground state.", "In our tests on five chlorides and bromides, the gap in r²SCAN with a U was up to 1.5 eV too narrow. We have tested no fluoride, whose gap may be several eV too narrow.", "r²SCAN+U can choose the wrong magnetic order, or give one to a crystal that really has none."], "structure": {"cell": {"a": 5.661, "b": 4.698, "c": 5.655, "beta": 112.05}, "sites": [["Zn", "2a", 0, 0, 0], ["Co", "2d", 0.5, 0, 0.5], ["F", "4e", 0.1506, 0.197, 0.345], ["F", "4e", 0.3464, 0.6944, 0.6485]], "relaxed_in": "r²SCAN+U (U = 2.3 eV on Co)", "starting_structure": "a calculated one from the Alexandria database"}, "values": {"refractive_index_at_long_wavelengths": 1.54, "electronic_permittivity": 2.36, "refractive_index_at_589_nm": 1.55, "refractive_index_at_589_nm_by_polarisation": {"along b": 1.54, "at 32° from a": 1.54, "at 54° from c": 1.56}, "birefringence_at_long_wavelengths": 0.024, "birefringence_at_589_nm": 0.024, "abbe_number": 68, "onset_of_direct_absorption_at_1_per_μm_eV": 6.08, "onset_above_band_gap_eV": 1.36, "onset_of_direct_absorption_at_10_per_μm_eV": 7.02, "direct_absorption_at_589_nm_per_μm": 0, "efficiency_of_an_ideal_solar_cell_0.5_μm_thick_by_direct_absorption_percent": 0.0}, "ground_state": {"method": "r²SCAN+U", "program": "dft", "energy_above_hull_meV_per_atom": 0, "magnetic_order": "antiferromagnetic"}, "notes_on_the_results": {"notes": ["Every transition is moved up by 0.99 eV, which makes the least direct gap 4.72 eV, as in HSE06. That is also its band gap.", "The transition across r²SCAN+U's least direct gap is forbidden or nearly so: its Kane energy 2|p|²/m is under 0.01 eV. The first transition at that point whose mean Kane energy is 1 eV or more lies 2.78 eV higher.", "Direct absorption that is under 1 per μm, but can still matter in a thick piece, begins at the least direct gap of 4.72 eV.", "Some polarisation reaches 1 per μm at 6.03 eV, and at 6.12 eV all of them do, a spread of 0.09 eV. The first polarisation lies at 28° from c and the last along b, 90° apart.", "Up to 12 eV, the mean ε₂, smoothed, has peaks of 1.4 at 8.1 eV and 1.5 at 10.4 eV."]}, "run_times": {"this_property": ["HSE06 single point with band energies (24 atoms, 24 k-points, bands at 4 k-points, spin-polarised): 75 s on 16 vCPUs (AMD EPYC).", "r²SCAN+U single point with independent-particle optics, 2 runs (24 atoms, 128 k-points, spin-polarised): 74 s (1 k-point for the optics, 59 empty bands) and 16 min (84 empty bands) on 16 vCPUs (AMD EPYC).", "Together these used 5.0 vCPU-hours."]}}